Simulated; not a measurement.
{"formula": "CsPbBr3", "space_group": "Pnma", "property": "the gap in a hybrid made for molecules, with unscreened exchange at long range", "method": {"name": "a long-range corrected hybrid, starting from the crystal as relaxed in r²SCAN+rVV10", "program": "dft", "settings": {"hybrid": "LC-wPBE"}, "run_in": "LC-ωPBE", "as_run": ["The DFT code calculated the crystal as relaxed in r²SCAN+rVV10, with no atom moved, in LC-ωPBE, which has no exact exchange at short range and 100% at long range, on PBE."], "in_general": "CAM-B3LYP (Yanai et al., 2004) and LC-ωPBE (Vydrov and Scuseria, 2006) lack a crystal's screening. Spin–orbit coupling and zero-point motion are left out. Allowing for those, in our tests CAM-B3LYP's gaps were 1 to 3 eV too wide in semiconductors and main-group oxides, and LC-ωPBE's 4 to 5, reaching 5 and 7 with partly filled d shells. CAM-B3LYP was within about 1 eV in alkali halides and alkaline-earth fluorides. The DFT code gives the levels and the moments. Our own scripts find the band edges, taking levels between the k-mesh's points from a like hybrid of shorter range.", "caveats": ["Spin–orbit coupling, which is left out, may narrow this gap. In our tests on 186 insulators with lead, pooled over methods from PBE and r²SCAN to hybrids and G₀W₀, it took 0.3 eV off the gap in the median, and up to 1.4."]}, "notes": ["The DFT code calculated the crystal as relaxed in r²SCAN+rVV10, with no atom moved, in LC-ωPBE, which has no exact exchange at short range and 100% at long range, on PBE."], "values": {"band_gap_by_LC-ωPBE_in_eV": 6.86}, "structure": {"cell": {"a": 8.434, "b": 11.736, "c": 7.909}, "sites": [["Cs", "4c", 0.0727, 0.25, 0.4746], ["Pb", "4a", 0, 0, 0], ["Br", "4c", 0.4958, 0.25, 0.57], ["Br", "8d", 0.196, 0.5362, 0.6891]], "relaxed_in": "r²SCAN+rVV10", "starting_structure": "a measured one from the Crystallography Open Database"}, "notes_on_the_results": {"notes": ["Band gap (LC-ωPBE): 6.86 eV, direct, at Γ. Spin–orbit coupling, which is left out, may narrow this gap. In our tests on 186 insulators with lead, pooled over methods from PBE and r²SCAN to hybrids and G₀W₀, it took 0.3 eV off the gap in the median, and up to 1.4. r²SCAN+rVV10's own gap is 2.34 eV, and direct."]}, "run_times": {"this_calculation": ["LC-ωPBE single point (20 atoms, 18 k-points): 92 s on 32 vCPUs (AMD EPYC).", "The DFT code, double-range-separated hybrid single point with band energies (20 atoms, 18 k-points, bands at 3 k-points): 2.6 min on 32 vCPUs (Intel Xeon).", "Together these used 2.2 vCPU-hours."]}}